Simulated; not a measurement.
{"formula": "ZnSe", "space_group": "F-43m", "property": "the elastic constants, and the bulk, shear and Young's moduli", "method": {"name": "small strains, starting from the crystal as relaxed in RPBE", "program": "our DFT code", "run_in": "RPBE", "as_run": ["Our DFT code strained the relaxed crystal, in RPBE."], "in_general": "The cell is strained slightly along each independent direction, its atoms are relaxed, and the elastic constants are read from the stresses, in the ground state's own method and magnetic order. The moduli are Hill's means for a dense polycrystal at 0 K. They say how a perfect crystal gives at first, and nothing of when it yields or breaks. Our DFT code, VASP or ABINIT gives the forces and stresses, and our own scripts fit the constants to them. Outside our DFT code they also relax the atoms, and they correct VASP's stress for its cutoff."}, "notes": ["Our DFT code strained the relaxed crystal, in RPBE."], "structure": {"cell": {"a": 5.808}, "sites": [["Zn", "4a", 0, 0, 0], ["Se", "4c", 0.25, 0.25, 0.25]], "relaxed_in": "RPBE", "starting_structure": "a measured one from the Crystallography Open Database"}, "values": {"bulk_modulus_in_GPa": 50, "shear_modulus_in_GPa": 26, "Young's_modulus_in_GPa": 67}, "notes_on_the_results": {"notes": ["Elastic constants in GPa (atoms relaxed under strains of about 1%): C₁₁ = 72.7, C₁₂ = 39.0, C₄₄ = 35.0.", "A polycrystal, by Hill's mean: bulk modulus 50.2 GPa, shear modulus 26.1 GPa, Young's modulus 66.8 GPa, Poisson's ratio 0.28."]}, "run_times": {"this_calculation": ["Our DFT code, RPBE relaxation in a fixed cell for the elastic constants, 2 runs (2 atoms, 7×7×7 k-mesh, 3 steps): 5 s each on 4 vCPUs (Intel Xeon)."]}}